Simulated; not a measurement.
{"formula": "C6H6N2O4S", "space_group": "P2_1", "property": "relaxed structure and formation energy", "method": {"name": "r²SCAN+rVV10", "program": "dft", "known_error": "On molecular and organic crystals with hydrogen in our tests, none with a Hubbard U, it put 14 formation energies 0.1 eV per atom below their measured enthalpies, and made volumes 5% too small, on average. Its competing phases and elements may have used any of our builds. Put on one zero, their energies agreed within 0.13 meV per atom in nine of ten, but about one magnetic run in fifty ended in another state."}, "notes": ["The hull is built from a list of measured and predicted phases of these elements, in the same method. Most of those were relaxed by a learned potential and then loosely by DFT, which in a few left the potential's cell as it was.", "The formation energy leaves out zero-point energy, which matters with so much hydrogen, and in our tests those of compounds rich in N–H bonds lay 0.06 to 0.19 eV per atom below their measured enthalpies.", "The cohesive energy is relative to free atoms, and not to free molecules.", "An organic compound can lie far above the hull and still keep, since its bonds change only over high barriers.", "The groups are judged by their atoms' distances, and leave out bonds to metals.", "A label such as C1 counts that element's sites, in the structure's order.", "The formation energy is relative to graphite, H₂ molecules, O₂ molecules, N₂ molecules and orthorhombic S₈.", "In a crystal of molecules, the gap in r²SCAN+rVV10 was typically 35 to 45% narrower than by G₀W₀ in our tests."], "structure": {"cell": {"a": 6.777, "b": 7.993, "c": 7.457, "beta": 108.54}, "sites": [["C", "2a", 0.0283, 0, 0.2886], ["C", "2a", 0.084, 0.3004, 0.31], ["C", "2a", 0.1027, 0.8185, 0.8348], ["C", "2a", 0.1473, 0.1391, 0.37], ["C", "2a", 0.1587, 0.5233, 0.8564], ["C", "2a", 0.2259, 0.6835, 0.9198], ["H", "2a", 0.0806, 0.875, 0.3372], ["H", "2a", 0.1747, 0.4094, 0.3725], ["H", "2a", 0.2526, 0.4155, 0.9186], ["H", "2a", 0.3706, 0.7043, 0.0323], ["H", "2a", 0.4122, 0.7193, 0.6122], ["H", "2a", 0.4456, 0.5061, 0.6421], ["O", "2a", 0.0649, 0.1056, 0.8135], ["O", "2a", 0.3331, 0.0055, 0.0295], ["O", "2a", 0.3913, 0.9527, 0.6346], ["O", "2a", 0.4296, 0.2608, 0.6638], ["N", "2a", 0.172, -0.0113, 0.8971], ["N", "2a", 0.4312, 0.6069, 0.5551], ["S", "2a", 0.3917, 0.1134, 0.547]], "relaxed_in": "r²SCAN+rVV10", "before_relaxation": {"source": "one from the Crystallography Open Database, whose cell is measured, but whose atoms' places may be assumed or poorly refined", "space_group": "P2_1", "cell": {"a": 7.033, "b": 8.051, "c": 7.717, "beta": 110.27}, "sites": [["C", "2a", 0.027, 0, 0.305], ["C", "2a", 0.09, 0.304, 0.296], ["C", "2a", 0.099, 0.821, 0.842], ["C", "2a", 0.121, 0.149, 0.375], ["C", "2a", 0.15, 0.528, 0.85], ["C", "2a", 0.229, 0.686, 0.92], ["H", "2a", 0.053, 0.899, 0.406], ["H", "2a", 0.14, 0.413, 0.388], ["H", "2a", 0.22, 0.422, 0.94], ["H", "2a", 0.388, 0.7, 0.01], ["H", "2a", 0.424, 0.728, 0.587], ["H", "2a", 0.439, 0.488, 0.596], ["O", "2a", 0.055, 0.123, 0.817], ["O", "2a", 0.313, 0.016, 0.036], ["O", "2a", 0.384, 0.976, 0.633], ["O", "2a", 0.432, 0.245, 0.665], ["N", "2a", 0.179, 0, 0.873], ["N", "2a", 0.452, 0.6084, 0.565], ["S", "2a", 0.37, 0.122, 0.523]]}}, "values": {"formation_energy_eV_per_atom": -0.264, "energy_above_hull_meV_per_atom": 393, "cohesive_energy_eV_per_atom": 4.7, "band_gap_eV": 3.22, "gap_is_direct": true, "least_direct_gap_eV": 3.22, "density_g_per_cm3": 1.75, "volume_Å3_per_atom": 10.08, "magnetic_order": "none", "covalent_groups_of_non_metals_per_formula_unit": {"C6H6N2O4S": 1}, "dimensions_of_bonding": 0, "is_polar": true, "nearest_neighbours_Å": {"H–N": 1.02, "C–H": 1.08, "O–N": 1.22, "C–C": 1.39, "O–S": 1.44}, "neighbours": {"C1, C2, C5 and C6": "1 H at 1.08 Å and 2 C at 1.39 Å (C–C–C 117 to 120°)", "C3": "2 C at 1.39 Å and 1 N at 1.47 Å", "C4": "2 C at 1.39 Å (122° apart) and 1 S at 1.77 Å", "H1, H2, H3 and H4": "1 C at 1.08 Å", "H5 and H6": "1 N at 1.02 Å, facing 1 O at 1.88 to 1.97 Å (N–H···O 147 to 159°)", "O1 and O2": "1 N at 1.22 Å", "O3 and O4": "1 S at 1.44 Å", "N1": "2 O at 1.22 Å (124° apart) and 1 C at 1.47 Å", "N2": "2 H at 1.02 Å (115° apart) and 1 S at 1.61 Å", "S": "2 O at 1.44 Å (119° apart), 1 N at 1.61 Å and 1 C at 1.77 Å"}, "lowest_mixture_of_other_formulas": [{"formula": "NH4HCO3", "space_group": "Pccn", "share_of_atoms": 0.526, "formation_energy_eV_per_atom": -0.965, "structure_is_from": "the Materials Project"}, {"formula": "C3H3O3N3", "space_group": "C2/c", "share_of_atoms": 0.21, "formation_energy_eV_per_atom": -0.711, "structure_is_from": "the Materials Project"}, {"formula": "C", "share_of_atoms": 0.21}, {"formula": "S", "share_of_atoms": 0.053}], "energy_above_that_mixture_meV_per_atom": 393}, "measured": ["The calculation began from the structure of COD 2103410 (doi:10.1107/S0108768102011928).", "Measured: volume 10.79 Å³/atom (273 K, diffraction)."], "notes_on_the_results": {"notes": ["DFT reaches this structure both by itself and after a learned potential has taken the relaxation's first steps. No distortion of lower symmetry was looked for, except any that an order of spins or orbitals brings, so the crystal may be unstable against one.", "Its volume ends 7% smaller than in the measured structure from which it began. The calculation leaves out thermal and zero-point expansion.", "The strongest bonds, judged by their lengths, form separate C₆H₆O₄N₂S groups, and the shortest contact between those is H–O at 1.88 Å. Between atoms other than H it is O–N at 2.82 Å.", "Another structure of this formula, a measured one (COD 2212853) in space group Cc, made of separate C₆H₆O₄N₂S molecules whose atoms are bonded differently, lies 15 meV per atom above the crystal.", "The relaxed crystal is itself among the listed phases, and the Materials Project or the COD lists a sample in its space group.", "No moments survive from a start with parallel spins.", "The band gap is direct, at the zone-boundary point k = (0, 0, 0.5). Here k is in the reciprocal axes of the conventional cell."]}, "run_times": {"relaxation_and_ground_state": ["The learned potential PET-MAD, first guess at the structure, which DFT may not use (38 atoms): 2.3 min on 4 vCPUs (AMD EPYC).", "r²SCAN+rVV10 single point, 2 runs (38 atoms, 24 k-points, spin-polarised): 12 to 17 s each on 16 vCPUs (AMD EPYC).", "r²SCAN+rVV10 relaxation, 3 runs (38 atoms): from 19 s (16 k-points, 10 steps) to 34 s (24 k-points, 14 steps) on 16 vCPUs (AMD EPYC), summing to 73 s.", "r²SCAN+rVV10 single point with band energies, 3 runs (38 atoms, 24 k-points): from 9 s (bands at 16 k-points) to 21 s (bands at 73 k-points) on 16 vCPUs (AMD EPYC), summing to 39 s.", "Together these used 47 vCPU-minutes."]}}